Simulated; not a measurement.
{"compound": "Ru(C15H19)2", "formula": "C30H38Ru", "g_per_mol": 499.7, "ligands_with_charges_guessed_from_their_bond_lengths": {"C15H19": "CC(C)c1c[c-](C(C)C)c2ccccc12, bound by 5 C in the start"}, "crystal": "This packing is hypothetical. The start is the measured structure of Fe(C15H19)2 (at 150 K, McGovern et al., 2012, doi:10.1021/om2011563; COD 4079006), with its Fe replaced by Ru. A real crystal of the compound, if there is one, may pack or join in another way, which would probably make it less volatile. As it's used here, it's in P2_1/c and is made of molecules, with 4 C30H38Ru in a primitive cell.", "method": "Plane-wave PAW DFT in VASP 6.6.1, at 520 eV, without spin–orbit coupling. rev-vdW-DF2 relaxed the crystal, with its cell and in its starting symmetry unless a mode at Γ proved clearly unstable, and the free molecule. r²SCAN-D4, r²SCAN+rVV10 and, in all but the dearest crystals, PBE0-D4 are single points on those structures. The compound is taken to stay this crystal and to evaporate whole: melting, other crystal forms, the loss of a ligand and decomposition weren't calculated, so a value doesn't show that it can be sublimed. Each molecule is in a cube that keeps it over 9 Å from its images, with a dipole correction. The crystal's k-mesh is 2×1×1 for its energies, in a primitive cell of 9.9×15.9×16.9 Å, and repeats over at least 10.5 Å for its relaxation. PBE0's exact exchange is cut off at 7 Å in both phases. No larger or smaller molecule was tried in the vapour. Its vibrations weren't calculated, so it has no vapour pressure, and the crystal's stability is untested.", "known_errors": ["In a check against measurements, rev-vdW-DF2 met our marks for enthalpies and temperatures, but missed our mark for changes between like compounds. They're mostly halides, carbonyls, cyclopentadienyls and β-diketonates, with no amide or alkoxide. Some vibrations, single points and gases' shapes were redone after its first scores.", "On 69 measured crystals the enthalpy's mean error was 13% in rev-vdW-DF2, 13% in r²SCAN-D4, 19% in r²SCAN+rVV10 and 11% in PBE0-D4, with biases of +8%, +3%, +17% and +3%. Part of that is the measurements', as two of one compound differ by 13% on average, in the 39 that have several. In rev-vdW-DF2 the change between 92 like pairs was off by 14 kJ/mol (81% of its mean size), with the right sign in 40 of the 53 changes of 10 kJ/mol or more.", "On 29, the kelvins at which a measured pressure is reached were off by 8%, 12%, 8% and 12%, in that order of methods, and the pressures by a mean 1.0, 1.6, 1.0 and 1.7 powers of ten. For the 16 metal-organics, hypothetical packings included, log10 of the calculated pressure over the measured one averaged +1.2, +1.9, +0.1 and +2.4, and 9 M(acac)3's entropies of sublimation were 12 to 20% too high, which r²SCAN+rVV10's high enthalpies offset.", "Hypothetical packings were off by 24% in 25 enthalpies and 15% in 6 temperatures, in rev-vdW-DF2. The worst temperature, ZrBr4's, was off by -44%.", "A second DFT program, our DFT code, repeated 44 early crystals' static energies on the same structures. It differed by a mean 1.5% in r²SCAN+rVV10, but was always lower in rev-vdW-DF2: by 4 to 7% for compounds with carbon, and by up to 18% for halides.", "In small crystals, 680 eV (six tested) or finer grids (five) moved the static energies by 0.6% at most. Another 3 Å on the least vacuum and the mesh's least repeat (eleven) moved them by up to 0.3%, or 2% in SbI3. A larger cell for the vibrations moved six crystals' entropies by up to 1.6%, and their lowest optical modes by up to 7%, but in 39 whose first cell had forces of over 0.04 eV/Å it moved the entropy by up to 6%, and in 17 of those a low mode by 10 to 58%. ", "For a random 30 early molecules of over 35 atoms, a longer search of the gas's shapes, from another seed, gained at most 0.6 kJ/mol (0.3% of the static energy). "], "spin": {"net_unpaired_electrons": "0", "about": "No other spin of the crystal's own molecule was calculated."}, "sublimation": [{"change": "Ru(C15H19)2, crystal → Ru(C15H19)2, gas", "static_energy_kJ_per_mol": {"rev-vdW-DF2": 147.7, "r²SCAN-D4": 129.4, "r²SCAN+rVV10": 154.0, "PBE0-D4": 124.3, "range": "29.7 kJ/mol, 21% of their mean size"}, "enthalpy_at_298_K_kJ_per_mol_guessed_as_2RT_less": {"rev-vdW-DF2": 142.8, "r²SCAN-D4": 124.5, "r²SCAN+rVV10": 149.1, "PBE0-D4": 119.3, "range": "29.8 kJ/mol, 22% of their mean size"}}], "parts_of_the_first_static_energy_kJ_per_mol": {"parting_the_rigid_molecules_in_rev-vdW-DF2": 155.2, "their_relaxing_in_the_gas_in_rev-vdW-DF2": -7.5, "the_D4_term_of_r²SCAN-D4": 98.7, "the_D4_term_of_PBE0-D4": 156.2}, "in_rev-vdW-DF2": {"mean_bonds_Å": {"relaxed_crystal": {"Ru–C": 2.204}, "gas": {"Ru–C": 2.203}}, "crystal": {"density_g_per_cm3": 1.393, "short_contacts_between_molecules_Å": {"H···H": 1.97, "C···H": 2.68, "C···C": 3.62}, "space_group": "P2_1/c", "hall_symbol": "-P 2ybc", "cell_Å_and_degrees": [16.915, 9.876, 15.888, 90.0, 116.125, 90.0], "fractional_sites": "Ru 0.7558 0.0076 0.4957; C 0.5315 0.2068 0.3426; C 0.5782 0.3078 0.4105; C 0.6146 0.6697 0.4204; C 0.5555 0.7547 0.4382; C 0.5748 0.1072 0.3184; C 0.6689 0.3113 0.4534; C 0.7044 0.6880 0.4672; C 0.5859 0.8594 0.5018; C 0.6705 0.9493 0.1799; C 0.7884 0.8096 0.3046; C 0.9693 0.2259 0.5786; C 0.8851 0.4069 0.4619; C 0.9927 0.8523 0.6486; C 0.9182 0.6351 0.6561; C 0.7632 0.2058 0.7060; C 0.6565 0.0409 0.7212; C 0.7095 0.9025 0.2829; C 0.8787 0.2889 0.5219; C 0.9091 0.7672 0.6011; C 0.6939 0.0973 0.6559; C 0.8184 0.0748 0.4091; C 0.8212 0.9554 0.6444; C 0.6686 0.1085 0.3603; C 0.7161 0.2123 0.4286; C 0.7384 0.7953 0.5334; C 0.6783 0.8833 0.5506; C 0.7326 0.0204 0.3498; C 0.8096 0.1892 0.4612; C 0.8275 0.8424 0.5899; C 0.7300 0.9861 0.6179; H 0.4596 0.2093 0.3094; H 0.5409 0.3833 0.4286; H 0.5882 0.5875 0.3696; H 0.4847 0.7356 0.4005; H 0.5382 0.0285 0.2677; H 0.7039 0.3901 0.5048; H 0.7491 0.6210 0.4539; H 0.5401 0.9217 0.5164; H 0.6454 0.8619 0.1322; H 0.7213 0.9994 0.1651; H 0.6159 0.0216 0.1630; H 0.8414 0.8653 0.2971; H 0.7700 0.7234 0.2557; H 0.8151 0.7703 0.3768; H 0.9661 0.1482 0.6266; H 0.0174 0.3037 0.6204; H 0.9946 0.1783 0.5324; H 0.9132 0.3716 0.4149; H 0.8199 0.4507 0.4178; H 0.9282 0.4875 0.5066; H 0.9883 0.9448 0.6083; H 0.0510 0.7948 0.6554; H 0.0040 0.8822 0.7200; H 0.9279 0.6582 0.7277; H 0.9756 0.5762 0.6610; H 0.8591 0.5709 0.6228; H 0.8195 0.1621 0.7667; H 0.7358 0.2866 0.7329; H 0.7881 0.2509 0.6589; H 0.6303 0.1233 0.7486; H 0.6027 0.9689 0.6841; H 0.7081 0.9877 0.7815; H 0.6581 0.8435 0.2922; H 0.8562 0.3314 0.5722; H 0.9008 0.7395 0.5300; H 0.6389 0.1453 0.5952; H 0.8804 0.0350 0.4144; H 0.8770 0.0107 0.6965"}, "gas": {"Ru(C15H19)2": {"search": "The learned potential OrbMol-v2 relaxed 40 shaken starts, with any groups turned, and no other isomer tried. DFT relaxed the shape that it has in the crystal's start, and the potential's lowest. They ended within 0.3 kJ/mol.", "ligand_atoms_at_bonding_distance": "Ru has 10 C", "dipole_D": 0.56, "structure_Å": "Ru 0.037 -0.123 -0.060; C 1.105 2.789 2.432; C 1.449 1.653 3.222; C -2.721 2.538 -1.170; C -2.766 2.684 0.248; C 1.106 2.733 1.057; C 1.792 0.453 2.639; C -2.339 1.351 -1.756; C -2.435 1.644 1.086; C 2.612 3.010 -2.258; C 1.112 1.371 -3.458; C 2.333 -3.219 -0.201; C 4.192 -1.923 0.920; C -0.498 -2.826 -2.759; C -2.941 -2.199 -2.938; C -0.811 -2.362 2.973; C -3.118 -1.341 3.075; C 1.381 2.093 -2.137; C 2.669 -2.069 0.749; C -1.523 -1.703 -2.597; C -1.667 -1.151 2.598; C 1.988 -0.229 -1.024; C -1.380 -1.774 0.043; C 1.476 1.516 0.416; C 1.814 0.356 1.219; C -1.998 0.248 -0.923; C -2.055 0.394 0.519; C 1.557 1.142 -0.985; C 2.089 -0.748 0.320; C -1.530 -1.092 -1.221; C -1.642 -0.861 1.122; H 0.832 3.720 2.935; H 1.441 1.743 4.311; H -2.999 3.387 -1.799; H -3.068 3.644 0.671; H 0.832 3.607 0.461; H 2.060 -0.410 3.255; H -2.315 1.249 -2.844; H -2.464 1.769 2.171; H 2.469 3.753 -3.059; H 3.509 2.416 -2.499; H 2.808 3.548 -1.319; H 1.986 0.774 -3.767; H 0.906 2.095 -4.261; H 0.250 0.694 -3.369; H 1.246 -3.340 -0.307; H 2.757 -4.164 0.172; H 2.756 -3.041 -1.204; H 4.665 -1.691 -0.049; H 4.440 -1.109 1.619; H 4.636 -2.856 1.302; H 0.517 -2.469 -2.537; H -0.516 -3.219 -3.787; H -0.719 -3.667 -2.080; H -3.238 -3.010 -2.253; H -2.983 -2.588 -3.968; H -3.681 -1.390 -2.843; H -1.223 -3.287 2.537; H -0.784 -2.495 4.065; H 0.221 -2.243 2.610; H -3.155 -1.492 4.166; H -3.742 -0.470 2.826; H -3.567 -2.225 2.592; H 0.501 2.726 -1.908; H 2.242 -2.314 1.740; H -1.265 -0.903 -3.315; H -1.248 -0.264 3.114; H 2.199 -0.793 -1.930; H -1.102 -2.820 0.161"}}}, "run_times": ["r²SCAN single point on a molecule, to choose its spin, in VASP (69 atoms): 62 s on 32 vCPUs (AMD EPYC).", "rev-vdW-DF2 relaxation of a crystal and its cell in VASP (276 atoms): 4,270 s on 32 vCPUs (Intel Xeon).", "single points on a crystal, up to r²SCAN+rVV10, in VASP (276 atoms): 1,529 s on 32 vCPUs (AMD EPYC).", "single points on a crystal, up to PBE0, in VASP (276 atoms): 2,421 s on 32 vCPUs (AMD EPYC).", "rev-vdW-DF2 single point on a molecule in its crystal's shape, in VASP (69 atoms): 138 s on 32 vCPUs (AMD EPYC).", "a search of a molecule's shapes, with the learned potential OrbMol-v2 (69 atoms): 323 s on 8 vCPUs (Intel Xeon).", "rev-vdW-DF2 relaxation of a molecule in VASP, 2 runs (69 atoms): 1,235 to 1,299 s each on 32 vCPUs (Intel Xeon).", "single points on a molecule, up to r²SCAN+rVV10, in VASP (69 atoms): 501 s on 32 vCPUs (Intel Xeon).", "single points on a molecule, up to PBE0, in VASP (69 atoms): 614 s on 32 vCPUs (Intel Xeon)."]}